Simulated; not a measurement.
{"material": "amorphous SiO₂/largely crystalline HfO₂ with an oxide layer of 50% Al and 50% W", "family": "dipole layers between amorphous silica and largely crystalline hafnia", "design": {"dopant": "Al", "codopant": "W", "share": 50}, "added_cations_1e14_per_cm2": {"Al": 3.63, "W": 3.63}, "method": "Learned potentials made this structure. NEP89 quenched the two films, and PET-MAD relaxed them, and then, with every mass set to 25 u, melted the middle of the stack at 5000 K, held it at 3200 K for 4.5 ps, cooled it to 1400 K in 9 ps and then to 100 K, and relaxed it. r²SCAN at 500 eV (PAW, Γ point, dipole correction) then relaxed it for up to 12 steps, towards 0.12 eV/Å. Atoms tagged 0 stayed where the potentials put them, and those tagged 2 moved as one body. The undoped stacks' and crystalline oxides' values were calculated beforehand in the DFT code, with the same PAW files. A threshold shift is the vacuum step of a blank, which is the same stack with a layer of HfO₂, less this stack's.", "check_against_measurements": "This method missed its check: for six elements, differences between mean shifts were 0.32 V off, where 0.25 was allowed and predicting no change gives 0.44. That supports a large change's direction, and not its size. The other quantities are unchecked. Measured with Al alone, in other stacks: +40 mV for each 10¹⁴/cm² (Suarez-Segovia et al., IEEE Electron Device Letters), and +0.12 V for 0.56 nm of its oxide (Zheng et al., IEEE Transactions on Electron Devices, 2022). No measured shift was compared for W.", "limits": "There is no silicon channel, gate metal or fixed charge, and the layer was put at the interface by hand. The potentials have no explicit long-range electrostatics. PET-MAD's energies favour large dipoles more than r²SCAN's do, so it probably exaggerates differences between layers. The slab's free faces can set its gap. The melt's height is fixed by an assumed volume for each oxide, which the added thickness mostly repeats.", "note": "This is one small glass. Its step scatters from glass to glass by 0.6 to 1.2 V, depending on the layer, so only the mean of many is a prediction. A state's shares are as the DFT code divides it among the atoms, and another division would give other shares.", "zero_of_the_shifts": "The blank only adds HfO₂ to HfO₂, which should shift nothing, yet its vacuum step lies 0.26 ± 0.05 V from that of the stack with no layer, for an unknown cause. So the zero of these shifts is unsure by about that much, and those from the blank were mostly more negative than the measured ones.", "threshold_shift_of_all_cells_V": {"mean": 0.095, "standard_error": 0.073, "cells": 124, "mean_from_the_stack_with_no_layer": 0.362}, "r2SCAN": {"vacuum_step_hafnia_less_silica_eV": -1.867, "slab_gap_eV": 2.912, "highest_filled_state_shares": {"Si": 0.02, "O": 0.96, "Hf": 0.01, "W": 0.0, "Al": 0.01}, "lowest_empty_state_shares": {"Si": 0.0, "O": 0.39, "Hf": 0.02, "W": 0.58, "Al": 0.01}, "threshold_shift_V": 0.462, "largest_force_left_eV_per_angstrom": 0.091, "dopants": {"Al": {"effective_coordination_number": 4.03, "oxygen_bond_angstrom": 1.78, "share_of_its_oxygens_on_Si": 0.12, "share_of_its_oxygens_on_Hf": 0.81}, "W": {"effective_coordination_number": 4.47, "oxygen_bond_angstrom": 1.832, "share_of_its_oxygens_on_Si": 0.06, "share_of_its_oxygens_on_Hf": 0.5}}, "Si_O_Si_bridges": 46, "oxygens_on_one_Si": 4, "O_O_bonds": 0}, "structure_from_the_learned_potentials": {"cell_angstrom": [10.5, 10.5, 30.0], "elements": "Si O Si O O Si Si O Si O O O O Si O Si O O O O Si O Si O O Si Si Si O O O O Si O O Si O O O Si O O O Si O Si O O O O O O O Si Si O O O O O O O Si Si Si O Si O O Si O O O Hf O O O Hf Hf O Hf O O O O O O O O O O Hf O O O Hf O O O Hf O O O O O Hf O O O Hf O Hf O Hf Hf O Hf O O O O O Hf Hf O Hf Hf O O O Hf O Hf Hf O O Hf O O O Hf O Hf Hf O O O W O O Al O O W O O O Al O O Al O O O Al O O W W O", "tags": "00001100011011111111101000011110101011010100110101001100111000000000110012211121221212212221111111212211222122122122121112221111221221122122211111111111111111111111111111", "positions_angstrom": [[4.75, 7.036, 8.846], [2.42, 5.132, 6.1], [0.911, 1.338, 6.365], [9.968, 1.146, 5.596], [8.027, 9.17, 11.108], [7.367, 5.694, 9.468], [4.015, 5.354, 6.478], [6.361, 6.863, 9.056], [9.177, 10.267, 6.029], [10.186, 8.327, 9.881], [5.839, 0.015, 11.88], [8.077, 5.046, 8.199], [0.553, 4.354, 13.427], [4.37, 0.482, 11.348], [6.628, 4.607, 10.444], [9.561, 8.617, 11.336], [3.104, 4.93, 10.522], [9.673, 7.294, 12.318], [4.565, 0.849, 9.747], [2.183, 8.526, 9.792], [1.758, 4.72, 9.619], [4.184, 5.686, 8.087], [3.146, 8.209, 11.054], [8.884, 2.545, 8.311], [4.571, 6.675, 5.69], [6.017, 2.934, 6.453], [1.333, 4.062, 6.694], [7.302, 0.126, 11.239], [2.722, 7.017, 12.117], [7.415, 5.894, 12.71], [3.452, 9.664, 11.654], [9.097, 10.41, 7.669], [0.106, 3.67, 12.071], [2.568, 8.235, 5.709], [3.79, 1.738, 12.151], [8.727, 3.839, 7.338], [10.37, 9.83, 12.098], [7.134, 0.965, 9.845], [7.56, 3.459, 6.248], [8.802, 5.995, 11.883], [10.188, 4.301, 6.7], [6.523, 3.377, 12.773], [1.618, 2.688, 5.859], [0.97, 7.788, 9.062], [1.147, 6.179, 9.234], [9.878, 0.829, 11.713], [4.386, 8.223, 7.786], [0.178, 2.065, 12.326], [6.209, 0.022, 7.705], [9.905, 0.846, 10.096], [0.701, 8.116, 7.527], [10.209, 9.089, 5.509], [0.844, 3.886, 10.647], [3.395, 5.504, 12.03], [6.171, 10.5, 6.075], [0.667, 1.459, 7.965], [8.521, 6.379, 10.339], [4.984, 5.575, 12.242], [4.395, 7.496, 10.325], [5.818, 1.536, 5.614], [7.659, 10.104, 5.499], [1.819, 3.884, 8.215], [4.148, 8.184, 6.163], [5.887, 1.155, 8.814], [1.2, 8.951, 6.223], [4.926, 4.071, 6.06], [9.696, 1.158, 8.555], [5.078, 9.391, 5.574], [9.197, 4.42, 11.828], [6.376, 4.838, 12.036], [1.77, 10.483, 6.235], [5.759, 2.565, 8.024], [1.991, 9.374, 19.121], [4.268, 2.522, 24.077], [0.268, 9.525, 22.488], [2.441, 2.429, 14.83], [4.043, 4.234, 20.431], [5.538, 9.487, 20.323], [6.934, 7.771, 22.974], [9.186, 2.609, 18.66], [4.27, 6.02, 24.076], [3.125, 0.772, 24.498], [7.352, 9.39, 19.038], [5.567, 7.77, 24.446], [0.371, 5.689, 15.956], [0.27, 6.024, 22.488], [5.518, 9.524, 22.49], [6.557, 4.258, 20.89], [0.315, 4.271, 24.443], [8.044, 2.521, 22.685], [8.046, 6.022, 22.683], [2.541, 4.368, 18.928], [4.199, 7.996, 20.658], [9.417, 7.713, 17.092], [1.344, 4.362, 20.809], [5.068, 6.019, 20.359], [1.39, 2.57, 18.946], [9.447, 0.82, 20.593], [8.374, 4.272, 24.496], [10.403, 6.041, 20.429], [5.515, 2.523, 22.49], [3.126, 7.772, 24.498], [3.017, 4.458, 13.224], [9.27, 4.302, 20.584], [0.265, 2.52, 22.486], [9.519, 2.52, 24.073], [3.123, 4.272, 24.501], [9.473, 8.048, 20.531], [5.565, 4.271, 24.446], [9.522, 9.521, 24.076], [6.697, 0.746, 20.81], [9.519, 6.02, 24.073], [0.318, 0.773, 24.445], [1.357, 4.237, 15.196], [1.683, 4.272, 22.972], [2.796, 9.523, 22.686], [2.615, 0.897, 19.015], [5.518, 6.021, 22.489], [3.923, 2.594, 18.599], [6.689, 7.661, 20.806], [3.318, 6.281, 19.083], [8.376, 0.774, 24.501], [4.27, 9.522, 24.075], [6.933, 0.772, 22.975], [6.882, 3.09, 16.182], [0.281, 9.588, 20.336], [8.052, 0.898, 19.199], [6.678, 0.782, 14.359], [2.793, 2.523, 22.688], [2.797, 6.021, 22.686], [5.231, 2.534, 20.317], [5.566, 0.773, 24.448], [1.682, 0.771, 22.971], [3.71, 2.308, 16.451], [5.323, 0.853, 16.76], [8.045, 9.522, 22.692], [1.684, 7.772, 22.972], [4.26, 0.622, 20.207], [8.376, 7.769, 24.5], [0.317, 7.773, 24.444], [6.932, 4.272, 22.972], [6.229, 5.734, 18.82], [7.711, 4.407, 19.191], [0.024, 2.641, 20.386], [4.467, 8.935, 15.513], [8.75, 6.275, 19.042], [8.687, 4.566, 17.198], [9.068, 9.455, 16.806], [2.756, 4.117, 16.855], [10.006, 9.857, 15.465], [3.524, 2.772, 13.489], [0.072, 2.936, 16.226], [0.712, 5.623, 18.633], [6.77, 2.474, 14.406], [4.881, 2.776, 14.695], [8.317, 1.016, 12.149], [1.408, 7.639, 20.813], [9.935, 5.975, 17.375], [2.673, 0.789, 17.077], [9.855, 10.033, 18.425], [2.764, 7.858, 19.657], [8.334, 0.968, 17.006], [1.437, 0.81, 20.822], [7.242, 9.126, 16.282], [7.998, 7.795, 19.63], [8.67, 2.652, 14.679], [6.716, 2.534, 18.97], [5.482, 9.59, 16.703], [8.843, 2.773, 16.576], [4.831, 9.051, 18.315]]}, "structure_after_r2SCAN": {"cell_angstrom": [10.5, 10.5, 30.0], "elements": "Si O Si O O Si Si O Si O O O O Si O Si O O O O Si O Si O O Si Si Si O O O O Si O O Si O O O Si O O O Si O Si O O O O O O O Si Si O O O O O O O Si Si Si O Si O O Si O O O Hf O O O Hf Hf O Hf O O O O O O O O O O Hf O O O Hf O O O Hf O O O O O Hf O O O Hf O Hf O Hf Hf O Hf O O O O O Hf Hf O Hf Hf O O O Hf O Hf Hf O O Hf O O O Hf O Hf Hf O O O W O O Al O O W O O O Al O O Al O O O Al O O W W O", "tags": "00001100011011111111101000011110101011010100110101001100111000000000110012211121221212212221111111212211222122122122121112221111221221122122211111111111111111111111111111", "positions_angstrom": [[4.75, 7.036, 8.846], [2.42, 5.132, 6.1], [0.911, 1.338, 6.365], [9.968, 1.146, 5.596], [8.036, 9.19, 11.115], [7.379, 5.708, 9.46], [4.015, 5.354, 6.478], [6.361, 6.863, 9.056], [9.177, 10.267, 6.029], [10.21, 8.34, 9.909], [5.843, 0.023, 11.886], [8.077, 5.046, 8.199], [0.557, 4.409, 13.425], [4.378, 0.517, 11.37], [6.625, 4.641, 10.445], [9.571, 8.652, 11.35], [3.07, 4.93, 10.523], [9.662, 7.329, 12.33], [4.57, 0.889, 9.769], [2.196, 8.546, 9.752], [1.729, 4.722, 9.613], [4.184, 5.686, 8.087], [3.142, 8.249, 11.026], [8.884, 2.545, 8.311], [4.571, 6.675, 5.69], [6.017, 2.934, 6.453], [1.333, 4.062, 6.694], [7.3, 0.14, 11.237], [2.686, 7.059, 12.078], [7.376, 5.984, 12.688], [3.446, 9.7, 11.636], [9.097, 10.41, 7.669], [0.075, 3.713, 12.083], [2.568, 8.235, 5.709], [3.831, 1.763, 12.223], [8.727, 3.839, 7.338], [10.368, 9.871, 12.111], [7.138, 0.967, 9.84], [7.56, 3.459, 6.248], [8.783, 6.044, 11.886], [10.188, 4.301, 6.7], [6.483, 3.461, 12.765], [1.618, 2.688, 5.859], [0.97, 7.788, 9.062], [1.138, 6.184, 9.228], [9.868, 0.866, 11.717], [4.386, 8.223, 7.786], [0.151, 2.11, 12.336], [6.209, 0.022, 7.705], [9.902, 0.868, 10.102], [0.701, 8.116, 7.527], [10.209, 9.089, 5.509], [0.781, 3.928, 10.643], [3.364, 5.55, 12.008], [6.171, 10.5, 6.075], [0.667, 1.459, 7.965], [8.538, 6.388, 10.329], [4.952, 5.647, 12.209], [4.393, 7.519, 10.319], [5.818, 1.536, 5.614], [7.659, 10.104, 5.499], [1.819, 3.884, 8.215], [4.148, 8.184, 6.163], [5.887, 1.155, 8.814], [1.2, 8.951, 6.223], [4.926, 4.071, 6.06], [9.696, 1.158, 8.555], [5.078, 9.391, 5.574], [9.159, 4.465, 11.89], [6.345, 4.921, 12.018], [1.77, 10.483, 6.235], [5.759, 2.565, 8.024], [1.936, 9.556, 19.178], [4.164, 2.703, 24.099], [0.164, 9.706, 22.511], [2.43, 2.542, 14.868], [3.956, 4.404, 20.461], [5.458, 9.661, 20.326], [6.83, 7.953, 22.997], [9.114, 2.779, 18.692], [4.167, 6.202, 24.098], [3.021, 0.954, 24.521], [7.308, 9.571, 19.061], [5.463, 7.951, 24.469], [0.361, 5.82, 15.958], [0.166, 6.205, 22.511], [5.414, 9.705, 22.513], [6.471, 4.445, 20.908], [0.211, 4.453, 24.466], [7.94, 2.703, 22.708], [7.942, 6.203, 22.706], [2.473, 4.537, 18.949], [4.12, 8.18, 20.675], [9.426, 7.877, 17.106], [1.252, 4.542, 20.831], [4.985, 6.19, 20.375], [1.316, 2.75, 18.968], [9.36, 0.996, 20.628], [8.27, 4.453, 24.519], [10.313, 6.22, 20.447], [5.412, 2.704, 22.512], [3.022, 7.954, 24.52], [3.015, 4.519, 13.219], [9.181, 4.481, 20.606], [0.161, 2.702, 22.508], [9.416, 2.702, 24.096], [3.02, 4.454, 24.524], [9.398, 8.228, 20.568], [5.462, 4.452, 24.468], [9.419, 9.702, 24.099], [6.614, 0.924, 20.831], [9.415, 6.202, 24.096], [0.214, 0.954, 24.468], [1.34, 4.361, 15.209], [1.579, 4.453, 22.995], [2.692, 9.704, 22.709], [2.542, 1.077, 19.048], [5.415, 6.202, 22.511], [3.857, 2.762, 18.641], [6.61, 7.838, 20.822], [3.233, 6.453, 19.12], [8.273, 0.955, 24.523], [4.166, 9.703, 24.098], [6.829, 0.953, 22.998], [6.89, 3.239, 16.196], [0.204, 9.767, 20.363], [7.982, 1.072, 19.231], [6.628, 0.9, 14.362], [2.69, 2.704, 22.71], [2.693, 6.202, 22.709], [5.161, 2.71, 20.336], [5.462, 0.955, 24.47], [1.579, 0.952, 22.994], [3.682, 2.456, 16.491], [5.315, 1.04, 16.809], [7.941, 9.704, 22.715], [1.581, 7.953, 22.995], [4.187, 0.791, 20.232], [8.272, 7.95, 24.523], [0.213, 7.954, 24.467], [6.828, 4.453, 22.995], [6.126, 5.879, 18.831], [7.638, 4.59, 19.208], [-0.057, 2.82, 20.405], [4.474, 9.168, 15.495], [8.654, 6.461, 19.077], [8.667, 4.733, 17.227], [9.065, 9.619, 16.838], [2.714, 4.266, 16.881], [10.039, 10.037, 15.528], [3.515, 2.842, 13.519], [0.018, 3.091, 16.224], [0.636, 5.791, 18.654], [6.746, 2.59, 14.396], [4.87, 2.917, 14.749], [8.306, 1.04, 12.151], [1.329, 7.805, 20.838], [9.908, 6.134, 17.361], [2.635, 0.951, 17.118], [9.824, 10.199, 18.471], [2.68, 8.028, 19.692], [8.323, 1.121, 17.036], [1.346, 1.003, 20.846], [7.251, 9.299, 16.292], [7.929, 7.983, 19.665], [8.62, 2.769, 14.685], [6.648, 2.707, 18.998], [5.484, 9.776, 16.709], [8.79, 2.934, 16.604], [4.817, 9.215, 18.312]]}, "run_times": ["melt and quench of 2 cells with the learned potential PET-MAD, 64 runs (170 atoms): 2,884 to 5,459 s each on 4 vCPUs (AMD EPYC).", "r²SCAN relaxation, 127 runs (170 atoms): 126 to 1,342 s each on 16 vCPUs (AMD EPYC, Intel Xeon).", "HSE06 single point, 4 runs (170 atoms): 478 to 1,537 s each on 16 vCPUs (AMD EPYC, Intel Xeon)."]}